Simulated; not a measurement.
{"formula": "C14H8Cl2O2", "space_group": "P2/c", "property": "band gap under pressure", "method": {"name": "r²SCAN+rVV10, from cells of slightly less and more volume with the shape and atoms relaxed, at 0 K", "program": "dft", "known_error": "In our tests of r²SCAN on nine mostly stiff crystals without moments, the gap's dE/d ln V was on average 1.0 eV from the measured one and its dE/dP 7 meV per GPa, though a soft crystal's error per GPa can be many times that."}, "notes": ["Its molecules, chains or layers are only weakly bound to one another, so the modulus, and any slope per GPa, is rough.", "The remaining notes are on the crystal's structure and ground state.", "In a crystal of molecules, the gap in r²SCAN+rVV10 was typically 35 to 45% narrower than by G₀W₀ in our tests."], "caution": "Some of these results are doubtful; see the notes after them.", "values": {"gap_slope_with_pressure_meV_per_GPa": -41.5, "gap_slope_with_log_volume_eV": 0.5, "least_direct_gap_slope_with_log_volume_eV": 0.5, "hydrostatic_bulk_modulus_GPa": 12.1}, "structure": {"cell": {"a": 5.894, "b": 3.744, "c": 25.95, "beta": 101.97}, "sites": [["C", "4g", 0.0141, 0.1114, 0.4164], ["C", "4g", 0.0233, 0.0536, 0.1778], ["C", "4g", 0.0745, 0.0769, 0.7781], ["C", "4g", 0.1038, -0.0046, 0.8737], ["C", "4g", 0.2052, 0.2676, 0.0929], ["C", "4g", 0.2405, 0.2191, 0.1858], ["C", "4g", 0.333, 0.3255, 0.1434], ["H", "4g", 0.1103, 0.0725, 0.4563], ["H", "4g", 0.2728, 0.1214, 0.8799], ["H", "4g", 0.3377, 0.2674, 0.2253], ["H", "4g", 0.5006, 0.455, 0.15], ["O", "4g", 0.2621, 0.2282, 0.784], ["Cl", "4g", 0.3217, 0.3991, 0.0397]], "relaxed_in": "r²SCAN+rVV10", "starting_structure": "a measured one from the Crystallography Open Database"}, "ground_state": {"method": "r²SCAN+rVV10", "program": "dft", "energy_above_hull_meV_per_atom": 269, "band_gap_eV": 2.34, "magnetic_order": "none"}, "notes_on_the_results": {"notes": ["With 2% less and more volume (steps of 0.02 in ln V), and the shape and atoms relaxed, the pressure changes by +0.26 and −0.22 GPa, which is a bulk modulus of 12.1 GPa. Each 1% of volume changes a by 0.43%, b by 0.50% and c by 0.04%, and the angles too.", "The r²SCAN+rVV10 gap changes by −10 meV when squeezed and by +10 meV when stretched, so dE/d ln V is 0.50 eV and dE/dP is −41.5 meV per GPa.", "The gap stays direct, so the least direct gap has nearly the same slope.", "A slope of under 1 eV in the volume is within the method's error, so even its sign is unsure.", "The remaining notes are on the crystal's structure and ground state.", "Its volume ends 5% smaller than in the measured structure from which it began. The calculation leaves out thermal and zero-point expansion."]}, "run_times": {"this_property": ["r²SCAN+rVV10 relaxation in a fixed cell, 9 runs (52 atoms, 70 k-points): from 22 s (2 steps) to 58 s (7 steps) on 16 vCPUs, summing to 6.3 min.", "r²SCAN+rVV10 single point with band energies, 3 runs (52 atoms): from 11 s (20 k-points, bands at 24 k-points) to 27 s (24 k-points, bands at 39 k-points) on 16 vCPUs (Intel Xeon), summing to 50 s.", "Together these used 1.9 vCPU-hours."]}}